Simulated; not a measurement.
{"material": "ZnO with Na on 16.7% of the cation sites and Ga on 16.7% of the cation sites, stress-free", "series": ["ZnO with 8 Na on cation sites and 8 X on cation sites, in a cell of 48 formula units, stress-free: the element X changes", "ZnO with n Na on cation sites and n Ga on cation sites, in a cell of 48 formula units, stress-free: the number n changes"], "method": "Plane-wave PAW DFT in our DFT code, with static nuclei, in a neutral periodic cell of 48 formula units, Zn32Na8Ga8O48. Structures were searched with the learned potential PET-MAD, which also proposed the steps, and relaxed on r²SCAN+rVV10's forces at the k-point (¼, ¼, ¼). Values in r²SCAN, PBEsol and LDA are each relaxed again in that functional, on its own lattice, and HSE06's are single points on the r²SCAN+rVV10 structures. Energies, gaps and charges are taken on four k-points that include Γ, after a search for lower electronic states, which also tries spin in the main method, and in the others if the gap is narrow. A gap is between the last filled and the first empty level there, a defect's included. The smooth cutoff is centred at 570 eV, or 510 eV in HSE06. The cell's size and c/a are free, and it keeps its hexagonal shape. The cations are in one fixed quasi-random arrangement. Coordinations are Hoppe's effective ones, with their weighted bond lengths. The dopants' and vacancies' sites aren't searched again in the reversed state, so it can differ in energy. Uniform reversal is a climbing elastic band on which the columns of atoms along c are held in step. The atoms are otherwise free. A barrier is its top over the starting state. That top wasn't tested for a second unstable direction, so a lower way may lie beside it. The polarisation is half the charge that a reversal moves along c, by Berry phases. Those phases, and the images' and the reversed state's energies, are at (¼, ¼, ¼). The steepest slope is the field along c at which the band's own path would run downhill throughout. Nothing is relaxed in a field, so it only estimates the intrinsic coercive field. Real films switch by nuclei and moving walls, at lower fields. The free path holds no atoms, and its barrier depends on the cell's size. It was searched with PET-MAD, on which its way between the saddles rests. The other methods have only the saddle that is highest in the main one.", "known_errors": ["The checks against measurements give mean differences, for r²SCAN+rVV10 unless another method is named. Our marks were set beforehand. A value's is in brackets, and changes between compositions or stresses have to be within 50% of their size, with 80% going the right way.", "The polarisation, against the remanent one of AlScN, AlBN, AlYN, AlGdN, GaScN and ZnMgO films: 7% off on 15 values (mark 10%); the changes are 37% off; 6 of 6 go the right way. This met our marks.", "The steepest slope of a uniform reversal's energy against its polarisation, in stress-free cells, against alloy films' coercive fields: 4.0 times as large on 9 values (mark 50%). This missed our marks. In clamped AlScN it's 6 times. Films switch by nuclei and moving walls.", "That slope's relative changes, against those of coercive fields: the changes are 39% off; 12 of 14 go the right way. This met our marks.", "Barriers have no measured values. Other dopants weren't checked, nor the effects of vacancies.", "VASP's r²SCAN+rVV10 differs by 1% on 6 barriers (of 228 meV per formula unit on average).", "In undoped crystals, on 24 barriers (of 409 meV per formula unit on average), the differences from the RPA are 3% for r²SCAN+rVV10, 4% for r²SCAN, 8% for PBEsol, 4% for LDA and 2% for HSE06.", "The free path is searched twice, the second time harder, and the lower sound one is kept. ", "Our DFT code warns that the Berry phases' mesh is coarse, but 2×2×4 k-points changed 7 polarisations by 0.2% at most.", "Another quasi-random arrangement of the dopants changed 12 uniform barriers by 4% on average, and 19 meV per formula unit at most."], "starting_state": {"r²SCAN+rVV10": {"a_A": 3.274, "c_A": 5.221, "c_over_a": 1.595, "mean_u": 0.382, "least_and_most_buckling_of_a_column_A": [0.38, 0.73], "volume_per_cation_site_A3": 24.23, "by_element": {"Zn": {"coordination": 3.8, "bond_A": 1.961, "bader_charge_e": 1.28}, "Na": {"coordination": 3.9, "bond_A": 2.192, "bader_charge_e": 0.86}, "Ga": {"coordination": 3.9, "bond_A": 1.862, "bader_charge_e": 1.9}, "O": {"coordination": 3.6, "bond_A": 1.952, "bader_charge_e": -1.31}}}, "gap_eV": {"r²SCAN+rVV10": 0.69, "HSE06": 1.84}}, "uniform_reversal": {"by the layered hexagonal structure": {"motion": "Each buckled layer flattens, and buckles the other way.", "barrier_meV_per_formula_unit": {"r²SCAN+rVV10": 62.0, "r²SCAN": 74.2, "PBEsol": 76.3, "LDA": 68.0, "HSE06": 88.8}, "polarisation_uC_per_cm2": {"r²SCAN+rVV10": 82.2, "r²SCAN": 81.7, "PBEsol": 82.3, "LDA": 84.7}, "steepest_slope_as_a_field_there_and_back_MV_per_cm": {"r²SCAN+rVV10": [13.5, 13.7], "r²SCAN": [15.5, 15.7], "PBEsol": [15.8, 15.8], "LDA": [14.7, 14.8]}, "reversed_state's_energy_meV_per_formula_unit": {"r²SCAN+rVV10": -4.3, "r²SCAN": -4.0, "PBEsol": -3.7, "LDA": -4.2}, "r²SCAN+rVV10": {"anions'_mean_travel_against_the_cations_A": 1.227, "effective_charge_of_an_anion_over_that_travel_e": -2.03, "images": {"charge_switched_uC_per_cm2": [0.0, 4.8, 11.9, 22.6, 38.2, 58.9, 80.4, 106.4, 127.3, 142.6, 152.6, 159.6, 164.3], "energy_meV_per_formula_unit": [0.0, 5.0, 19.1, 38.9, 55.8, 62.3, 60.0, 58.6, 50.0, 33.5, 15.1, 0.8, -4.3], "largest_force_left_eV_per_A": 0.04}}, "top": {"r²SCAN+rVV10": {"a_A": 3.444, "c_A": 4.485, "c_over_a": 1.302, "mean_u": 0.4691, "least_and_most_buckling_of_a_column_A": [0.09, 0.17], "volume_per_cation_site_A3": 23.04, "by_element": {"Zn": {"coordination": 4.1, "bond_A": 2.004, "bader_charge_e": 1.3}, "Na": {"coordination": 4.7, "bond_A": 2.208, "bader_charge_e": 0.85}, "Ga": {"coordination": 4.3, "bond_A": 1.909, "bader_charge_e": 1.93}, "O": {"coordination": 3.9, "bond_A": 1.999, "bader_charge_e": -1.33}}}, "gap_eV": {"r²SCAN+rVV10": 1.05, "HSE06": 2.24}}}}, "lowest_free_path_found": {"search": "PET-MAD relaxed 10 paths, towards 1 reversed state. The one that was kept, by its r²SCAN+rVV10 top, began as the route by the layered hexagonal structure, taken by single columns. It has 19 high summits in PET-MAD, of which r²SCAN+rVV10 refined 1.", "barrier_meV_per_formula_unit": {"r²SCAN+rVV10": 46.2, "r²SCAN": 42.8, "PBEsol": 40.4, "LDA": 45.6, "HSE06": 39.1}, "r²SCAN+rVV10": {"barrier_eV_per_cell": 2.22, "barrier_over_the_lowest_uniform_one": 0.75, "columns_at_the_top": {"under a fifth of the way": 11, "on their way": 0, "over four fifths of the way": 13}}, "top": {"r²SCAN+rVV10": {"a_A": 3.296, "c_A": 5.225, "c_over_a": 1.585, "mean_u": 0.5145, "least_and_most_buckling_of_a_column_A": [-0.71, 0.72], "volume_per_cation_site_A3": 24.58, "by_element": {"Zn": {"coordination": 3.8, "bond_A": 1.959, "bader_charge_e": 1.28}, "Na": {"coordination": 4.0, "bond_A": 2.202, "bader_charge_e": 0.86}, "Ga": {"coordination": 3.9, "bond_A": 1.863, "bader_charge_e": 1.91}, "O": {"coordination": 3.5, "bond_A": 1.95, "bader_charge_e": -1.32}}}, "gap_eV": {"r²SCAN+rVV10": 0.92, "HSE06": 2.1}}}, "changes": {"from": "ZnO, stress-free", "the barrier to uniform reversal by the layered hexagonal structure, in meV per formula unit": {"r²SCAN+rVV10": -45.6, "r²SCAN": -44.6, "PBEsol": -45.4, "LDA": -56.4, "HSE06": -42.4, "methods_agree_on_the_sign": "yes"}, "the barrier on the lowest free path found, in meV per formula unit": {"r²SCAN+rVV10": -20.7, "r²SCAN": -19.1, "PBEsol": -19.4, "LDA": -21.6, "HSE06": -16.6, "methods_agree_on_the_sign": "yes"}, "the polarisation that reverses by the layered hexagonal structure, in μC/cm²": {"r²SCAN+rVV10": -3.2, "r²SCAN": -3.2, "PBEsol": -3.3, "LDA": -3.6, "methods_agree_on_the_sign": "yes"}}, "r²SCAN+rVV10_structure_at_the_top_by_the_layered_hexagonal_structure": {"cell_A": [[10.332, 0.0, 0.0], [0.0, 11.931, 0.0], [0.0, 0.0, 8.97]], "fractional_positions": {"Zn": "0.0039 0.9996 0.9844; 0.1681 0.2477 0.9836; 0.0021 0.1606 0.2306; 0.9950 0.9930 0.4706; 0.1661 0.2495 0.4709; 0.0005 0.1604 0.7240; 0.1636 0.4100 0.7285; 0.9947 0.6697 0.2280; 0.1735 0.9183 0.2260; 0.0022 0.4985 0.4865; 0.9878 0.6647 0.7298; 0.1660 0.9206 0.7297; 0.3375 0.1669 0.2300; 0.4982 0.4165 0.2327; 0.4990 0.2553 0.5048; 0.3289 0.4994 0.9701; 0.5004 0.7447 0.9729; 0.5012 0.9269 0.2112; 0.5254 0.7575 0.4850; 0.5050 0.9174 0.7444; 0.8398 0.2453 0.9772; 0.6602 0.1751 0.2269; 0.6665 0.0029 0.4711; 0.8345 0.2434 0.4792; 0.6700 0.1638 0.7312; 0.8362 0.4075 0.7258; 0.6656 0.4892 0.9653; 0.8265 0.9213 0.2092; 0.6672 0.5004 0.4945; 0.8278 0.7564 0.4774; 0.6800 0.6684 0.7479; 0.8311 0.9218 0.7457", "Na": "0.1657 0.4153 0.2224; 0.3302 0.0040 0.9726; 0.3367 0.0002 0.4758; 0.3287 0.1588 0.7199; 0.5001 0.4295 0.7246; 0.3434 0.6786 0.7252; 0.6630 0.0136 0.9809; 0.8364 0.7508 0.9779", "Ga": "0.0016 0.4972 0.9752; 0.1680 0.7437 0.9647; 0.1590 0.7452 0.4960; 0.4977 0.2607 0.9574; 0.3347 0.6654 0.2315; 0.3249 0.4997 0.4891; 0.8332 0.4162 0.2305; 0.6684 0.6584 0.2162", "O": "0.0028 0.9957 0.2185; 0.1631 0.2371 0.2142; 0.9974 0.1627 0.4608; 0.1667 0.4251 0.4643; 0.0005 0.9970 0.7048; 0.1474 0.2548 0.7057; 0.0023 0.1650 0.9625; 0.1590 0.4221 0.9631; 0.9779 0.5052 0.1959; 0.1734 0.7382 0.2072; 0.0064 0.6636 0.4612; 0.1511 0.8925 0.4549; 0.9937 0.5000 0.7321; 0.1493 0.7492 0.7181; 0.0201 0.6536 0.9661; 0.1521 0.8944 0.9693; 0.3305 0.0021 0.2140; 0.5013 0.2589 0.1920; 0.3386 0.1904 0.4533; 0.4915 0.4314 0.4622; 0.3355 0.9734 0.7147; 0.5149 0.2512 0.7329; 0.3403 0.1908 0.9680; 0.4939 0.4215 0.9703; 0.3435 0.5122 0.2247; 0.4997 0.7265 0.2231; 0.3137 0.6632 0.4536; 0.5168 0.9079 0.4364; 0.3126 0.5023 0.6995; 0.5294 0.7531 0.7097; 0.3251 0.6662 0.9776; 0.5041 0.8989 0.9845; 0.6703 0.0139 0.2226; 0.8369 0.2614 0.2142; 0.6631 0.1789 0.4603; 0.8372 0.4190 0.4513; 0.6681 0.0019 0.6997; 0.8359 0.2485 0.7118; 0.6639 0.1965 0.9669; 0.8429 0.4181 0.9739; 0.6760 0.4945 0.2114; 0.8245 0.7430 0.2191; 0.6730 0.6576 0.4365; 0.8311 0.9154 0.4500; 0.6908 0.5083 0.7183; 0.8350 0.7532 0.7021; 0.6557 0.6513 0.9904; 0.8432 0.9266 0.9688"}}, "run_times": ["one route's r²SCAN+rVV10 relaxations and elastic bands in our DFT code, with starts and steps from PET-MAD (96 atoms): 566 s on 8 vCPUs (AMD EPYC 9755).", "a search for paths with PET-MAD, and its r²SCAN+rVV10 saddles in our DFT code, 2 runs (96 atoms): 1,976 to 4,797 s each on 16 vCPUs (Intel Xeon 6975P-C).", "r²SCAN+rVV10 single points in our DFT code, with a search for lower electronic states and Bader charges (96 atoms): 660 s on 8 vCPUs (AMD EPYC 9755).", "the phases, bands and saddle relaxed again in r²SCAN, in our DFT code, with steps from PET-MAD (96 atoms): 481 s on 8 vCPUs (AMD EPYC 9755).", "r²SCAN single points in our DFT code, with a search for lower electronic states (96 atoms): 155 s on 8 vCPUs (AMD EPYC 9755).", "the phases, bands and saddle relaxed again in PBEsol, in our DFT code, with steps from PET-MAD (96 atoms): 565 s on 8 vCPUs (AMD EPYC 9755).", "PBEsol single points in our DFT code, with a search for lower electronic states (96 atoms): 840 s on 8 vCPUs (AMD EPYC 9755).", "the phases, bands and saddle relaxed again in LDA, in our DFT code, with steps from PET-MAD (96 atoms): 406 s on 8 vCPUs (AMD EPYC 9755).", "LDA single points in our DFT code, with a search for lower electronic states (96 atoms): 554 s on 8 vCPUs (AMD EPYC 9755).", "HSE06 single points in our DFT code, with a search for lower electronic states (96 atoms): 78 s on one H100.", "r²SCAN+rVV10 single points in our DFT code, with a search for lower electronic states and Berry phases (96 atoms): 176 s on 8 vCPUs (AMD EPYC 9755).", "r²SCAN single points in our DFT code, with a search for lower electronic states and Berry phases (96 atoms): 193 s on 8 vCPUs (AMD EPYC 9755).", "PBEsol single points in our DFT code, with a search for lower electronic states and Berry phases (96 atoms): 166 s on 8 vCPUs (AMD EPYC 9755).", "LDA single points in our DFT code, with a search for lower electronic states and Berry phases (96 atoms): 182 s on 8 vCPUs (AMD EPYC 9755)."]}